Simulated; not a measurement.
{"formula": "Hf2TiNi2Pt2As4", "space_group": "Pm", "property": "Bader charges", "method": {"name": "r²SCAN, with Bader's analysis of the density", "program": "our DFT code", "known_error": "In our tests on over 100 crystals, our DFT code's and VASP's mean charges of an element differed by 0.01 e in the median, and by about 0.3 e at most, in perchlorates, where our DFT code's match a calculation with all the electrons."}, "notes": ["Sites are numbered by element in the order of the structure's list, and are given only where an element's atoms differ by 0.05 e or more.", "A Bader charge is not an oxidation state: in a salt it's usually smaller, and in an alloy it also counts how the atoms share the space.", "Our own script averages the atoms' charges, and gives any maximum of the density on a bond between two like atoms of a non-metal or metalloid to those atoms.", "Electrons between the atoms, as in an electride, count as an atom's unless the density has a maximum there.", "The values leave out spin–orbit coupling."], "values": {"mean_charges_e": {"Hf": 1.79, "Ti": 1.43, "Ni": -0.21, "Pt": -0.93, "As": -0.68}, "charges_of_unlike_sites_e": {"Hf1": 1.75, "Hf2": 1.83, "Pt1": -0.83, "Pt2": -1.03, "As1": -0.57, "As2": -0.52, "As3": -0.95, "As4": -0.68}, "mean_basin_volumes_Å3": {"Hf": 13.0, "Ti": 10.4, "Ni": 12.4, "Pt": 20.9, "As": 19.6}}, "structure": {"cell": {"a": 6.411, "b": 3.828, "c": 7.388, "beta": 90.36}, "sites": [["Hf", "1a", 0, 0, 0], ["Hf", "1b", 0.0741, 0.5, 0.3773], ["Ti", "1a", 0.5151, 0, 0.8782], ["Ni", "1a", 0.9087, 0, 0.6368], ["Ni", "1b", 0.1473, 0.5, 0.7402], ["Pt", "1a", 0.3713, 0, 0.2704], ["Pt", "1b", 0.7134, 0.5, 0.124], ["As", "1a", 0.2918, 0, 0.597], ["As", "1a", 0.7632, 0, 0.3443], ["As", "1b", 0.2983, 0.5, 0.0353], ["As", "1b", 0.7721, 0.5, 0.7763]], "relaxed_in": "r²SCAN", "starting_structure": "a calculated one from the Open Quantum Materials Database"}, "ground_state": {"method": "r²SCAN", "program": "our DFT code", "energy_above_hull_meV_per_atom": 72, "magnetic_order": "none"}, "run_times": {"this_property": ["Our DFT code, r²SCAN single point with Bader charges (11 atoms, 480 k-points): 35 s on 16 vCPUs (AMD EPYC)."]}}